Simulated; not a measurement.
{"property": "core-level binding energies and their shifts (XPS)", "surface": "amorphous SiO₂ with 4.1 OH per nm²", "species": "BuOH (butanol), adsorbed whole. No atom of it is within bonding distance of the surface. It donates 1 hydrogen bond and accepts 1 hydrogen bond.", "structure_from": "r²SCAN+rVV10 in our DFT code relaxed it, after a search with a learned potential. It's the lowest structure found in which the adsorbate stays whole, and its reactions, which may lead lower, weren't searched for. In that functional it lies at -1.19 eV from the clean slab and the free adsorbate.", "series": ["Core levels after adsorption of water and the alcohols, ROH, on amorphous SiO₂ with 4.1 OH per nm², changing the group R", "Core levels after adsorption of butyl compounds, BuX, on amorphous SiO₂ with 4.1 OH per nm², changing the head group X", "Core levels after adsorption of BuOH on hydroxylated amorphous oxides, changing the oxide", "Core levels after adsorption of BuOH on the metals, nitrides and oxides that meet in selective deposition, changing the surface", "Core levels after adsorption of BuOH on amorphous SiO₂, changing how the surface is ended"], "slab": "The slab was cut from a glass that the learned potential PET-MAD-S 1.6 quenched from the melt, and that r²SCAN+rVV10 relaxed to zero stress. Its lower part is held, and the cut bonds there are capped with H or OH. That potential chose which silanols to condense, and annealed the top, and r²SCAN+rVV10 then chose among several forms. Here its cell has 61 O, 29 Si, 22 H and 4 C in all, on 1.45 nm², which makes 0.69 of the added species per nm². This is one patch of 1.5 nm² of one glass, whose sites differ from each other and from other patches'. It has strained small rings, and hollows about 5 Å deep. The clean face is metastable, as a rearranged form of a slab of 101 atoms lies about 1.6 eV lower in r²SCAN+rVV10.", "definition": "A binding energy is the energy that takes one electron out of that atom's core shell, with the other electrons relaxed and the nuclei held, as in the main line of an X-ray photoelectron spectrum (XPS). It counts from the clean face's vacuum level, with the substrate's own lines held where they are on the clean face, as spectra are aligned in practice. A measured spectrum counts from the sample's Fermi level, and so lies several eV lower, so it's the distances between the lines here, the substrate's included, that compare with one. A shift is this line less the other, so that a positive one is a higher binding energy. Its initial-state part is the change in the depth of the shell's Kohn–Sham level without a hole, and its final-state part is the rest, which is negative where the hole is better screened. Satellites, multiplets and vibrations are left out.", "method": "Plane-wave PAW DFT in VASP 6.6.1, in r²SCAN, HSE06 and PBEsol, all on that one structure, with a cutoff of 450 eV, real-space projectors, Gaussian smearing of 0.05 eV, the Γ point, and the Coulomb kernel cut off across the vacuum. The PAW files are O, Si_GW, H and C. Each energy is the difference of two self-consistent total energies, with and without the hole (ΔSCF). The hole is spherical and has no spin, and the rest of the core is frozen. The runs have no spin. The electron leaves the slab. Our own classical correction turns the thin slab, with a hole in every cell, into a thick solid with one hole. It treats the hole as a charge in a layered dielectric (after Komsa and Pasquarello, Phys. Rev. Lett. 110, 095505, 2013), whose permittivity is the slab's own answer to a field in r²SCAN. With a hole the bands' fillings are held, with few or no empty bands, so VASP's warnings of too few bands and of their order are expected. The energy is minimised until a step gains under 3 meV, or for at most 16 steps (twice, if those still gain over 30), in PBEsol from the ground state's orbitals, and then in each other functional from the last one's. That aims at the state which grows out of the ground state, though where the hole pulls an empty level down, electrons can drift into it. Charges are Bader's, from critic2, and count the hole's own. They're only a rough guide to a shift, since a hole makes its atom's basin swell, and the border between two atoms of one element moves easily. So a species' gain of Bader electrons overstates what the hole draws from the slab, most of all where its atom is bonded to the surface. A bond here is a distance within about 0.4 Å of the sum of two covalent radii.", "scale": "The calculation gives only differences, so each functional is made to match one measured line of each element, which no shift depends on: O 1s at 539.9 eV in H2O gas (as given by Ozaki et al., 2016); C 1s at 290.84 eV in CH4 gas (as given by Wang and Chong, 2025); Si 2p3/2 at 107.1 eV in SiH4 gas (our estimate from the 107.3 eV that Ozaki et al., 2016 give for Si 2p, which we take for the doublet's centre).", "known_errors": "Our lab check was on OH, water and small molecules on oxides, half of them on TiO₂. r²SCAN missed 14 measured shifts between two lines of one element in one sample by 0.30 eV on average, or 11% of their mean size (HSE06 by 0.31 eV and PBEsol by 0.29 eV), and by 1.1 at most, and had the right sign in 14 of the 14 of 0.2 eV or more. It missed 4 distances between lines of unlike elements by 0.34 eV on average, or 0.16% (HSE06 by 0.26 eV and PBEsol by 0.53 eV), and by 0.5 at most. That met our own marks. It had no case like this one, with such a species on this sort of substrate, so these values' errors may be larger. On the molecules by which we chose the PAW files, r²SCAN's shifts differed on average from those of all-electron PySCF, whose whole core relaxes, by 0.03 eV for O (2%; 8 molecules; 0.05 eV in the final-state part alone), 0.05 eV for C (1%; 10 molecules; 0.03 eV in the final-state part alone) and 0.18 eV for Si (7%; 6 molecules; 0.11 eV in the final-state part alone). In tests on a few insulators and semiconductors, a line moved by 0.03 eV on average and 0.16 at most with the holes twice as far apart, at the same coverage (21 holes, in PBEsol); by 0.03 eV on average and 0.10 at most with a thicker slab (9 holes, in PBEsol); by 0.01 eV on average and 0.08 at most with a finer k-mesh (15 holes, in PBEsol); by 0.03 eV on average and 0.13 at most with a cutoff of 600 eV and exact projectors (9 holes, in r²SCAN). Between our thin slabs of one compound, the distance of the substrate's own lines from each other varies by up to about 0.4 eV (0.7 in SrTiO₃). No shift of a surface species from a free molecule was checked against measurements, and such a one also has the error of the face's vacuum level. The lines are for this coverage, and include the field of the species in the other cells. In three PBEsol tests outside metals, a quarter of the coverage moved a line by 0.14 to 0.37 eV, or 14 to 27% of the species' change to the vacuum level. A line also depends on its structure: bonds 0.02 Å shorter moved one molecule's Hf 4f by 0.22 eV.", "substrate": {"about": "Its own lines are of a hole on one atom near the clean slab's middle, which is only 5 Å under its outermost atoms, moved by their initial-state shifts to the mean of that element's atoms there.", "binding_energy_eV": {"Si 2p3/2": {"r²SCAN": 108.86, "HSE06": 108.91, "PBEsol": 108.59}, "O 1s": {"r²SCAN": 538.2, "HSE06": 538.17, "PBEsol": 538.16}}, "standard_deviation_of_those_atoms'_levels_in_r²SCAN_eV": {"Si": 0.18, "O": 0.16}, "electronic_permittivity_in_the_slab's_middle_in_r²SCAN": 2.3, "change_of_the_vacuum_level_from_the_clean_face's_in_r²SCAN_eV": -0.15}, "lines": [{"line": "O 1s", "atom": "O1", "which_is": "O in BuOH (which has no bond to the surface), bonded to H and C", "atoms_like_it_with_itself": 1, "bond_lengths_ang": {"H": [0.97], "C": [1.44]}, "hydrogen_bonds": ["accepted from O, 1.59 Å from the H", "donated to O, 1.86 Å from the H"], "height_over_the_clean_face's_outermost_heavy_atom_ang": -0.6, "binding_energy_eV": {"r²SCAN": 538.46, "HSE06": 538.45, "PBEsol": 538.48}, "shifts": [{"from": "the substrate's own line", "eV": {"r²SCAN": 0.26, "HSE06": 0.28, "PBEsol": 0.32}, "initial-state_part_in_r²SCAN_eV": -0.07, "final-state_part_in_r²SCAN_eV": 0.33}, {"from": "free BuOH's O bonded to H and C", "eV": {"r²SCAN": -0.18, "HSE06": -0.19, "PBEsol": -0.23}, "initial-state_part_in_r²SCAN_eV": 0.97, "final-state_part_in_r²SCAN_eV": -1.15}], "in_r²SCAN": {"bader_charge_without_and_with_the_hole_e": [-1.21, null], "species'_gain_of_bader_electrons_with_the_hole": 0.12, "correction_for_the_hole's_images_already_included_eV": 2.31}}, {"line": "C 1s", "atom": "C2", "which_is": "C in BuOH (which has no bond to the surface), bonded to 2 H, O and C", "atoms_like_it_with_itself": 1, "bond_lengths_ang": {"H": [1.1, 1.1], "O": [1.44], "C": [1.51]}, "height_over_the_clean_face's_outermost_heavy_atom_ang": 0.4, "binding_energy_eV": {"r²SCAN": 291.94, "HSE06": 291.98, "PBEsol": 291.89}, "shifts": [{"from": "free BuOH's C bonded to 2 H, O and C", "eV": {"r²SCAN": -0.14, "HSE06": -0.14, "PBEsol": -0.21}, "initial-state_part_in_r²SCAN_eV": 0.59, "final-state_part_in_r²SCAN_eV": -0.73}], "in_r²SCAN": {"bader_charge_without_and_with_the_hole_e": [0.48, -0.59], "species'_gain_of_bader_electrons_with_the_hole": 0.07, "correction_for_the_hole's_images_already_included_eV": 2.37}}, {"line": "C 1s", "atom": "C3", "which_is": "C in BuOH (which has no bond to the surface), bonded to 3 H and C", "atoms_like_it_with_itself": 1, "bond_lengths_ang": {"H": [1.09, 1.09, 1.09], "C": [1.52]}, "height_over_the_clean_face's_outermost_heavy_atom_ang": -1.4, "binding_energy_eV": {"r²SCAN": 289.44, "HSE06": 289.45, "PBEsol": 289.4}, "shifts": [{"from": "free BuOH's C bonded to 3 H and C", "eV": {"r²SCAN": -0.99, "HSE06": -0.99, "PBEsol": -1.05}, "initial-state_part_in_r²SCAN_eV": -0.06, "final-state_part_in_r²SCAN_eV": -0.93}], "in_r²SCAN": {"bader_charge_without_and_with_the_hole_e": [-0.04, -1.08], "species'_gain_of_bader_electrons_with_the_hole": 0.06, "correction_for_the_hole's_images_already_included_eV": 2.22}}, {"line": "C 1s", "atom": "C4", "which_is": "C in BuOH (which has no bond to the surface), bonded to 2 H and 2 C", "atoms_like_it_with_itself": 2, "bond_lengths_ang": {"H": [1.09, 1.1], "C": [1.52, 1.53]}, "height_over_the_clean_face's_outermost_heavy_atom_ang": -1.0, "binding_energy_eV": {"r²SCAN": 289.7, "HSE06": 289.72, "PBEsol": 289.7}, "shifts": [{"from": "free BuOH's C bonded to 2 H and 2 C (the mean of 2 such atoms, at 290.44 eV in r²SCAN, which lie from 290.39 to 290.48)", "eV": {"r²SCAN": -0.73, "HSE06": -0.74, "PBEsol": -0.8}, "initial-state_part_in_r²SCAN_eV": 0.09, "final-state_part_in_r²SCAN_eV": -0.82}], "in_r²SCAN": {"bader_charge_without_and_with_the_hole_e": [0.11, -1.05], "species'_gain_of_bader_electrons_with_the_hole": 0.06, "range_of_the_like_atoms'_initial-state_shifts_from_this_one_eV": [0.0, 0.34], "correction_for_the_hole's_images_already_included_eV": 2.26}}], "agreement_of_the_functionals": {"shifts_whose_sign_they_agree_on": 5, "shifts_whose_sign_they_disagree_on": 0, "their_mean_span": "0.06 eV, or 13% of the shifts' mean size"}, "clean_face's_top_atoms'_binding_energies_in_r²SCAN_eV": ["O bonded to H and Si, 0.0 Å deep: 537.80", "O bonded to H and Si, 0.4 Å deep: 538.92", "O bonded to 2 Si, 2.8 Å deep: 538.15"], "structure": {"about": "In Å, with z along the outward normal. The atoms with lines are numbered, and the rest of the species and the slab's nearest atoms follow.", "cell_ang": [[12.048, 0.0, 0.0], [-0.184, 12.041, 0.0], [0.0, 0.0, 22.0]], "atoms": ["O1 0.00 0.00 0.00", "C2 0.95 0.04 1.08", "C3 3.98 1.66 -0.75", "C4 3.01 0.56 -0.33", "C 2.04 1.04 0.74", "H 4.56 2.02 0.10", "H 4.68 1.31 -1.51", "H 3.44 2.52 -1.16", "H 3.57 -0.30 0.06", "H 2.44 0.21 -1.19", "H 2.59 1.28 1.66", "H 1.56 1.98 0.43", "H 1.38 -0.96 1.22", "H 0.44 0.33 2.01", "H -0.50 -0.83 0.07", "H -1.03 1.20 0.14", "O -1.54 -2.37 0.18", "O 0.94 1.27 -2.94", "H -1.66 -2.89 0.98", "O -5.68 -0.57 -2.02", "O -1.69 1.95 0.25", "O 1.20 3.85 -1.84", "O -5.68 4.07 -0.16", "O -2.09 -1.49 -2.14", "H -5.24 0.39 0.52", "O 1.18 -1.41 -3.32", "Si -2.53 -2.63 -1.10", "O -4.87 2.73 -2.37", "O -6.59 -2.59 -0.58", "O -5.51 -0.54 0.64", "O 3.37 3.71 -3.97", "O -4.42 1.78 0.09", "Si -4.56 3.13 -0.81", "Si 0.54 -0.01 -3.88", "O -0.61 4.41 -0.12", "Si -5.43 -1.46 -0.66", "Si 0.41 2.81 -2.81", "H -5.78 5.00 -0.40"]}, "run_times": ["the ground state of a slab in VASP, in PBEsol and then r²SCAN and then HSE06, with its answer to a field (116 atoms): 899 s on 16 vCPUs (Intel Xeon).", "a core hole of a slab in VASP, in PBEsol and then r²SCAN and then HSE06, 4 runs (116 atoms): 459 to 599 s each on 16 vCPUs (AMD EPYC, Intel Xeon)."]}